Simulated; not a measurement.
{"formula": "DyTl3", "space_group": "Pm-3m", "property": "plasma frequency and Fermi velocity", "method": {"name": "r²SCAN", "program": "Our DFT code and BoltzTraP2 26.3.1", "known_error": "In our tests on 28 metals, its plasma frequencies missed the measured ones by 13% in the median and were mostly too high, most of all in the magnets Fe and FeSn, at 1.7 and 2.6 times the measured."}, "notes": ["BoltzTraP2 interpolated the bands from 1120 irreducible k-points. The sums over the Fermi surface are at 300 K, without spin–orbit coupling. The plasma frequency is Drude's, unscreened. All electrons are taken to have one mean free path λ, which isn't calculated. Correlations that make electrons heavier are left out.", "The remaining notes are on the crystal's structure and ground state.", "Dy is calculated as trivalent, with its 4f electrons held in the core, so their moment and levels are left out. Its PAW file is pslibrary's, regenerated with an added f projector that was set by agreement with VASP.", "The ground state's values with spin–orbit coupling are our DFT code's without it, plus the changes that VASP finds in r²SCAN, since our DFT code can't add it with our PAW files that hold 4f electrons in the core."], "caution": "The crystal's structure or ground state is in some doubt; see the notes after the results.", "structure": {"cell": {"a": 4.717}, "sites": [["Dy", "1a", 0, 0, 0], ["Tl", "3c", 0, 0.5, 0.5]], "relaxed_in": "r²SCAN", "starting_structure": "a calculated one from the Materials Project"}, "values": {"plasma_frequency_eV": 6.51, "rms_fermi_velocity_1e5_m_per_s": 9.58, "resistivity_times_mean_free_path_1e-16_ohm_m2": 11.9}, "ground_state": {"method": "r²SCAN", "program": "our DFT code", "energy_above_hull_meV_per_atom": 0, "magnetic_order_without_4f_moments": "none"}, "notes_on_the_results": {"notes": ["The remaining notes are on the crystal's structure and ground state.", "Learned potentials relaxed some other structures of this formula and put them higher, and DFT didn't calculate them, so one may still be lower."]}, "run_times": {"this_property": ["Our DFT code, r²SCAN single point with band energies, 8 runs (4 atoms, 500 k-points): from 7 s (bands at 40 k-points) to 13 s (bands at 320 k-points) on 4 vCPUs (AMD EPYC), summing to 83 s.", "Our DFT code, r²SCAN single point with band energies (4 atoms, 500 k-points, bands at 1,120 k-points): 12 s on 16 vCPUs (AMD EPYC).", "BoltzTraP2, band interpolation and Boltzmann transport, 5 runs (4 atoms, 3 bands): from 8 s (85 irreducible k-points) to 31 s (1,120 irreducible k-points) on 4 vCPUs (AMD EPYC), summing to 71 s.", "Together these used 13 vCPU-minutes."]}}